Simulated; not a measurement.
{"formula": "NiCO3", "space_group": "R-3c", "property": "relaxed structure and ground state", "method": {"name": "r²SCANh", "program": "dft", "in_general": "The crystal is relaxed with density functional theory in a plane-wave PAW code, using r²SCANh, a hybrid of r²SCAN with a tenth of exact exchange, with spin. DFT starts from a learned potential's guess (PET-MAD or PET-OMat) where that lies near the starting structure, and from the starting structure too where the guess goes far. A few collinear magnetic orders are tried wherever a moment survives, and the relaxation keeps the starting symmetry unless such an order lowers it. All this is at 0 K, for perfectly ordered crystals, without zero-point energy, spin–orbit coupling, a Hubbard U or long-range dispersion forces. Here r²SCAN relaxes each crystal first and searches its magnetic orders. r²SCANh then relaxes it again on a coarser k-mesh, and its energy is corrected to the usual mesh by the change that r²SCAN shows between the two. That leaves an error of about 2 meV per atom in an insulator, and up to 20 in a metal. Where both functionals give a crystal no moments and a gap of over 0.15 eV, and r²SCAN shows that the coarser mesh displaces its structure, that is corrected in the same way.", "caveats": ["Elemental Ni's magnetic order and energy are in doubt, since its d orbitals have several states. In our tests in HSE06, a ferromagnet of lower symmetry lay 0.05 eV per atom below the cubic one that was compared."]}, "notes": ["Elemental Ni's magnetic order and energy are in doubt, since its d orbitals have several states. In our tests in HSE06, a ferromagnet of lower symmetry lay 0.05 eV per atom below the cubic one that was compared."], "structure": {"cell": {"a": 4.585, "c": 14.659}, "sites": [["Ni", "6b", 0, 0, 0], ["C", "6a", 0, 0, 0.25], ["O", "18e", 0.2791, 0, 0.25]], "relaxed_in": "r²SCANh", "starting_structure": "a measured one from the Crystallography Open Database", "before_relaxation": {"space_group": "R-3c", "cell": {"a": 4.612, "c": 14.735}, "sites": [["Ni", "6b", 0, 0, 0], ["C", "6a", 0, 0, 0.25], ["O", "18e", 0.2799, 0, 0.25]]}}, "values": {"volume_Å3_per_atom": 8.9, "density_g_per_cm3": 4.43, "formation_energy_eV_per_atom": -1.555, "band_gap_eV": 4.74, "least_direct_gap_eV": 4.76, "magnetic_order": "antiferromagnetic", "net_spin_moment_μB_per_formula_unit": 0.0, "largest_atomic_spin_moment_μB": 1.72}, "measured": ["Measured at an unlisted temperature: a = 4.612 Å and c = 14.735 Å (Pertlik, Acta Crystallographica C, 1986; COD 9007712). The relaxed volume is 1.7% smaller. In the measured cell, the relaxed fractional coordinates put every atom within 0.01 Å of its measured place."], "notes_on_the_results": {"notes": ["Relaxed NiCO₃: space group R-3c, 10 atoms in the primitive cell, 8.90 Å³ per atom, 4.43 g/cm³", "Neighbours: Ni has 6 O at 2.07 Å [NiO₆ octahedron]. C has 3 O at 1.28 Å. O has 1 C at 1.28 Å and 2 Ni at 2.07 Å. The shortest Ni–Ni distance is 3.60 Å.", "Formation energy: −1.555 eV per atom, from ferromagnetic fcc Ni (space group Fm-3m), graphite (space group P6_3/mmc) and O₂ molecules.", "Magnetism: antiferromagnetic, with no net moment. Spins are opposed in all of the Ni–Ni pairs at 3.60 Å and in none at 4.59 Å. The spins form alternating (001) layers, 2.4 Å apart. The moments within atomic spheres, whose radii are about 0.4 of each atom's shortest bond and so grow with it, are Ni ±1.72 μB. r²SCAN searched the magnetic orders from seven collinear starts, and its best with opposed spins was then relaxed in r²SCANh, as were parallel spins. In r²SCANh it lies 3.0 meV per Ni below them. In r²SCAN itself, the best order with opposed spins lies 8.9 meV per Ni below parallel spins.", "r²SCAN had relaxed the crystal to 8.92 Å³ per atom.", "Band gap (r²SCANh): 4.74 eV, indirect, from the zone-boundary point k = (0, 0.5, 1) to a point near k = (0.07, 0.36, 0.44). The least direct gap is 4.76 eV, at the zone-boundary point k = (0, 0.5, 1). On this structure r²SCAN's gap is 3.05 eV, from a point near k = (0.2, 0.2, 1) to a point near k = (0.07, 0.36, 0.44), and its least direct gap is 3.08 eV. Here k is in the reciprocal axes of the conventional cell."]}, "run_times": {"this_calculation": ["r²SCAN single point, 16 runs: from 5 s (10 atoms, 100 k-points, spin-polarised) to 17 s (20 atoms, 64 k-points, spin-polarised, light settings) on 4 vCPUs, summing to 2.4 min.", "r²SCAN relaxation (10 atoms, 100 k-points, spin-polarised, 6 steps): 13 s on 4 vCPUs (AMD EPYC).", "r²SCANh single point, 2 runs (10 atoms, 50 k-points, spin-polarised): 6 to 10 s each on 16 vCPUs (AMD EPYC).", "PBEsol+U single point, 2 runs (10 atoms, 25 k-points, spin-polarised): 5 s each on 4 vCPUs (AMD EPYC).", "r²SCANh single point, 2 runs (10 atoms, 50 k-points, spin-polarised): 20 to 29 s each on 16 vCPUs (AMD EPYC).", "r²SCANh relaxation, 2 runs (10 atoms, 50 k-points, spin-polarised, 5 steps): 18 to 19 s each on 16 vCPUs (AMD EPYC).", "r²SCAN single point with band energies, 2 runs (10 atoms, 448 k-points, spin-polarised): 5 s (bands at 85 k-points) and 9 s (bands at 141 k-points) on 16 vCPUs (AMD EPYC).", "r²SCANh single point with band energies (10 atoms, 4×4×4 k-mesh, bands at 4 k-points, spin-polarised): 17 s on 16 vCPUs (Intel Xeon).", "Together these used 47 vCPU-minutes."]}}